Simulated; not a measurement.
{"formula": "YMgNpO6", "space_group": "P-31c", "property": "band gap", "method": {"name": "HSE06, without phonons or spin–orbit coupling, but for the values that name the coupling", "program": "dft", "known_error": "In our three tests on gaps that end in an empty f level, HSE06 without spin–orbit coupling lay 0 to 1.1 eV above the measured optical gap."}, "notes": ["The change that spin–orbit coupling makes to the gap is from HSE06 made self-consistent with it."], "values": {"band_gap_eV": 2.94, "gap_type": "direct", "valence_top_at": "Γ", "conduction_bottom_at": "Γ", "least_direct_gap_eV": 2.94, "band_gap_with_spin_orbit_eV": 2.61, "least_direct_gap_with_spin_orbit_eV": 2.61}, "structure": {"cell": {"a": 5.342, "c": 9.649}, "sites": [["Y", "2b", 0, 0, 0], ["Mg", "2c", "1/3", "2/3", 0.25], ["Np", "2d", "2/3", "1/3", 0.25], ["O", "12i", 0.0105, 0.3559, 0.6375]], "relaxed_in": "r²SCAN", "starting_structure": "a calculated one from the Alexandria database"}, "ground_state": {"method": "r²SCAN", "program": "dft", "energy_above_hull_meV_per_atom": 56, "band_gap_eV": 1.24, "band_gap_with_spin_orbit_eV": 0.99, "magnetic_order": "none"}, "run_times": {"this_property": ["HSE06 single point with band energies (18 atoms, 75 k-points, bands at 3 k-points): 2.3 min on 16 vCPUs (Intel Xeon).", "HSE06 single point (18 atoms, 18 k-points): 18 s on 16 vCPUs (Intel Xeon).", "HSE06+SOC single point (18 atoms, 18 k-points): 2.6 min on 16 vCPUs (Intel Xeon).", "Together these used 82 vCPU-minutes."]}}